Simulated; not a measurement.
{"formula": "Ca2CoPtN", "space_group": "P4/mmm", "property": "magnetic moments under pressure", "method": {"name": "r²SCAN, from cells of slightly less and more volume with the shape and atoms relaxed, at 0 K", "program": "dft", "known_error": "In our tests of r²SCAN on three strongly magnetic metals, the net moment's fall with pressure was within 12% of the measured one in two of them, but three times too small in YFe₂, and in 29 crystals whose d ln m/d ln V was 1 or more, another meta-GGA found no magnetic order in half, and typically differed by a factor of two in the rest."}, "notes": ["The values leave out spin–orbit coupling.", "The remaining notes are on the crystal's structure and ground state.", "r²SCAN can give a metal moments that are too large, or that the real one lacks, and can choose the wrong order."], "caution": "The crystal's structure or ground state is in some doubt; see the notes after the results.", "values": {"log_moment_slope_with_log_volume": 0.77, "hydrostatic_bulk_modulus_GPa": 86.5}, "structure": {"cell": {"a": 4.97, "c": 3.53}, "sites": [["Ca", "2e", 0, 0.5, 0.5], ["Co", "1a", 0, 0, 0], ["Pt", "1c", 0.5, 0.5, 0], ["N", "1b", 0, 0, 0.5]], "relaxed_in": "r²SCAN", "starting_structure": "a calculated one from the Alexandria database"}, "ground_state": {"method": "r²SCAN", "program": "dft", "energy_above_hull_meV_per_atom": 43, "magnetic_order": "antiferromagnetic"}, "notes_on_the_results": {"notes": ["With 2% less and more volume (steps of 0.02 in ln V), and the shape and atoms relaxed, in the same magnetic order, the pressure changes by +1.80 and −1.66 GPa, which is a bulk modulus of 86.5 GPa. Each 1% of volume changes a by 0.41% and c by 0.18%.", "The integral of the spin density's size, which is 0.39 μB per atom, changes by −1.57% when squeezed and by +1.51% when stretched, so d ln m/d ln V is 0.77.", "The remaining notes are on the crystal's structure and ground state.", "The ground state's bands, in r²SCAN, touch or overlap only slightly, and that functional can close a real gap."]}, "run_times": {"this_property": ["r²SCAN relaxation in a fixed cell, 6 runs (10 atoms, 490 k-points, spin-polarised, 1 step): 17 to 20 s each on 16 vCPUs (AMD EPYC), summing to 1.9 min."]}}